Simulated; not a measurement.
{"formula": "K2AuP", "space_group": "Cmcm", "property": "phonon spectrum", "method": {"name": "harmonic phonons by finite displacements in r²SCAN+rVV10", "program": "The DFT code for the forces and phonopy 4.13 for the interpolation, with our own scripts for the force constants and sums", "known_error": "In our tests of r²SCAN on insulators without moments, the highest optical frequency at Γ, without any longitudinal shift, was typically 1.3% from the measured one (91 crystals) and the entropy at 298 K 1.2% (62), with nine in ten within about 6 and 4%, but one soft polar mode was 30% too low."}, "notes": ["The force constants are from frozen waves at 6 distinct wavevectors, on a superlattice that is at least 12 Å across.", "The LO–TO splitting is from Born charges and ε∞ found by perturbation theory with r²SCAN.", "The sums over the modes are given whether or not the crystal survives to each temperature, and leave out anharmonicity and thermal expansion.", "An instability between the calculated wavevectors could be missed, as could a weak one to a uniform strain.", "The Debye temperature is that of a Debye spectrum with the same mean frequency, and can lie far from the usual one, which rests on the sound waves.", "The dispersion's lines are in the reciprocal axes of the conventional cell, and run from Γ up to the wave that doubles the primitive cell. A point with * is interpolated, which is least sure for the lowest branches, and can make a real mode imaginary. At ζ = 0 the longitudinal modes have their shift for that direction.", "Wavevectors q are in the reciprocal axes of the conventional cell.", "The values leave out spin–orbit coupling.", "The remaining notes are on the crystal's structure and ground state.", "The gap in r²SCAN+rVV10 is typically 20 to 30% too narrow, by our tests."], "values": {"has_imaginary_modes": false, "highest_frequency_cm-1": 328, "optical_frequencies_at_gamma_cm-1": [49, 60, 74, 75, 81, 86, 88, 89, 106, 106, 116, 126, 133, 138, 155, 176, 203, 256, 262, 295, 324], "frequencies_at_zone_boundary_cm-1": {"q = (1, 0, 0)": [33, 38, 47, 52, 55, 64, 65, 83, 86, 93, 96, 98, 111, 123, 125, 138, 147, 169, 170, 199, 258, 261, 293, 325], "q = (0, 0, 1/2)": [34, 34, 50, 50, 63, 63, 65, 65, 86, 86, 100, 100, 113, 113, 129, 129, 147, 147, 189, 189, 274, 274, 312, 312], "q = (1/2, 1/2, 0)": [37, 42, 47, 55, 63, 69, 69, 84, 89, 94, 107, 108, 115, 116, 121, 123, 131, 139, 188, 207, 258, 264, 311, 324], "q = (1/2, 1/2, 1/2)": [47, 47, 49, 49, 57, 57, 79, 79, 89, 89, 98, 98, 114, 114, 124, 124, 140, 140, 196, 196, 260, 260, 312, 312], "q = (1, 0, 1/2)": [50, 50, 56, 56, 65, 65, 73, 73, 82, 82, 95, 95, 108, 108, 136, 136, 153, 153, 184, 184, 266, 266, 312, 312]}, "dispersion_cm-1": {"(ζ, 0, 0)": {"ζ = 0": [0, 0, 0, 49, 60, 74, 75, 81, 88, 89, 96, 106, 106, 116, 131, 133, 138, 155, 176, 227, 256, 262, 295, 324], "ζ = 1/4*": [10, 10, 29, 49, 59, 73, 81, 83, 89, 91, 101, 102, 104, 118, 130, 132, 132, 148, 179, 226, 257, 262, 295, 324], "ζ = 1/2*": [20, 24, 47, 48, 58, 68, 81, 90, 93, 93, 100, 104, 106, 121, 128, 129, 134, 137, 181, 221, 257, 262, 294, 324], "ζ = 3/4*": [28, 34, 47, 53, 55, 65, 74, 82, 92, 95, 96, 96, 117, 122, 125, 137, 137, 154, 176, 209, 258, 261, 293, 325], "ζ = 1": [33, 38, 47, 52, 55, 64, 65, 83, 86, 93, 96, 98, 111, 123, 125, 138, 147, 169, 170, 199, 258, 261, 293, 325]}, "(0, ζ, 0)": {"ζ = 0": [0, 0, 0, 49, 60, 74, 75, 82, 86, 88, 89, 106, 116, 124, 126, 133, 142, 155, 176, 203, 256, 262, 323, 324], "ζ = 1/4*": [7, 23, 38, 48, 61, 70, 75, 75, 81, 85, 102, 110, 117, 119, 123, 130, 143, 156, 176, 203, 257, 263, 317, 327], "ζ = 1/2*": [28, 38, 47, 54, 63, 65, 66, 74, 82, 85, 112, 113, 113, 117, 123, 125, 146, 159, 177, 200, 258, 264, 309, 328], "ζ = 3/4*": [37, 46, 47, 47, 55, 65, 66, 82, 83, 84, 102, 111, 112, 120, 121, 134, 147, 165, 173, 199, 258, 263, 299, 326], "ζ = 1": [33, 38, 47, 52, 55, 64, 65, 83, 86, 93, 96, 98, 111, 123, 125, 138, 147, 169, 170, 199, 258, 261, 293, 325]}, "(0, 0, ζ)": {"ζ = 0": [0, 0, 0, 49, 62, 74, 81, 86, 88, 89, 89, 106, 106, 116, 126, 133, 138, 155, 176, 203, 262, 280, 295, 324], "ζ = 1/8*": [8, 15, 19, 49, 62, 73, 80, 81, 85, 89, 91, 105, 106, 119, 127, 132, 139, 154, 177, 202, 263, 279, 296, 323], "ζ = 1/4*": [17, 29, 36, 46, 61, 71, 74, 77, 82, 91, 92, 104, 106, 123, 128, 129, 142, 153, 180, 199, 266, 278, 300, 321], "ζ = 3/8*": [26, 41, 41, 51, 57, 67, 68, 72, 83, 89, 96, 102, 108, 121, 127, 130, 144, 150, 184, 194, 270, 277, 306, 317], "ζ = 1/2": [34, 34, 50, 50, 63, 63, 65, 65, 86, 86, 100, 100, 113, 113, 129, 129, 147, 147, 189, 189, 274, 274, 312, 312]}}, "density_of_states": {"bin_width_cm-1": 20, "percent_of_modes": [0, 4, 14, 14, 14, 11, 13, 5, 1, 5, 2, 0, 2, 6, 1, 6, 2]}, "mean_frequency_cm-1": 131, "mean_frequency_by_element_cm-1": {"K": 110, "Au": 70, "P": 232}, "debye_temperature_of_the_mean_frequency_K": 251, "widest_gap_cm-1": 29, "branch_groups": [{"branches": 20, "range_cm-1": [0, 227], "kinetic_energy_percent": {"K": 60, "Au": 28, "P": 12}}, {"branches": 2, "range_cm-1": [256, 280], "kinetic_energy_percent": {"P": 87, "Au": 12}}, {"branches": 2, "range_cm-1": [293, 328], "kinetic_energy_percent": {"P": 92}}], "zero_point_energy_meV_per_atom": 24.3, "vibrational_free_energy_meV_per_atom": {"50 K": 23, "100 K": 16, "200 K": -11, "298 K": -49, "600 K": -209, "1000 K": -482}, "vibrational_entropy_J_per_K_mol_atoms": {"50 K": 7.6, "100 K": 18.1, "200 K": 32.5, "298 K": 41.8, "600 K": 58.9, "1000 K": 71.5}, "isochoric_heat_capacity_J_per_K_mol_atoms": {"50 K": 11.6, "100 K": 18.5, "200 K": 22.7, "298 K": 23.9, "600 K": 24.7, "1000 K": 24.8}, "isochoric_specific_heat_at_298_K_J_per_g_K": 0.312, "mean_on_site_force_constant_N_per_m": {"K": 31, "Au": 96, "P": 111}, "rms_displacement_along_one_axis_at_298_K_Å": {"K": 0.163, "Au": 0.137, "P": 0.136}, "rms_displacement_along_one_axis_at_0_K_Å": {"K": 0.067, "Au": 0.041, "P": 0.056}, "rms_displacement_by_axis_at_298_K_Å": {"K": {"a": 0.168, "b": 0.147, "c": 0.173}, "Au": {"a": 0.162, "b": 0.12, "c": 0.125}, "P": {"a": 0.158, "b": 0.112, "c": 0.133}}}, "structure": {"cell": {"a": 9.68, "b": 7.396, "c": 6.086}, "sites": [["K", "8g", 0.1716, 0.3541, 0.25], ["Au", "4a", 0, 0, 0], ["P", "4c", 0, 0.7485, 0.25]], "relaxed_in": "r²SCAN+rVV10", "starting_structure": "a measured one from the Crystallography Open Database"}, "ground_state": {"method": "r²SCAN+rVV10", "program": "dft", "energy_above_hull_meV_per_atom": 0, "magnetic_order": "none"}, "notes_on_the_results": {"notes": ["The optical frequencies at Γ are without the shift of the longitudinal modes, which takes none above the highest.", "The zone's boundary is listed only where a wave doubles the cell. The softest mode there has 83% of its kinetic energy on Au and 13% on P, and moves the atoms mostly along c."]}, "run_times": {"this_property": ["r²SCAN+rVV10 single point (8 atoms, 128 k-points): 13 s on 4 vCPUs (AMD EPYC).", "r²SCAN+rVV10 single point, 38 runs: from 10 s (8 atoms, 128 k-points) to 25 s (16 atoms, 64 k-points) on 16 vCPUs (AMD EPYC), summing to 10 min.", "r²SCAN DFPT permittivity and Born charges with their ground state (8 atoms, 5×5×5 k-mesh, further k-points of its own for the field's response): 25 s on 16 vCPUs (AMD EPYC).", "phonopy, phonon spectrum and thermal properties from given force constants (8 atoms): 2 s on 4 vCPUs (Intel Xeon).", "phonopy, phonon density of states from given force constants (8 atoms): 2 s on 4 vCPUs (Intel Xeon).", "phonopy, phonon dispersion from given force constants (8 atoms): 2 s on 4 vCPUs (Intel Xeon).", "Together these used 2.8 vCPU-hours."]}}